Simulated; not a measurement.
{"formula": "BiF3", "space_group": "Imm2", "property": "relaxed structure and formation energy", "method": {"name": "r²SCAN+rVV10", "program": "dft", "known_error": "On layered crystals in our tests, it missed measured formation enthalpies by 0.08 eV per atom and volumes by 1.9% on average; but in 131 F-rich crystals, r²SCAN+rVV10, mostly without a U, made every volume smaller than the measured one, by 6% on average. Its competing phases and elements may have used any of our builds. Put on one zero, their energies agreed within 0.13 meV per atom in nine of ten, but about one magnetic run in fifty ended in another state."}, "notes": ["A learned potential took the relaxation's first steps, and DFT finished it. No distortion of lower symmetry was looked for, except any that an order of spins or orbitals brings, so the crystal may be unstable against one.", "The values with spin–orbit coupling rest on a further run, with no atom moved. All the others leave it out. In our tests on four compounds of Pb, formation energies lay 0.12 eV per atom below measured enthalpies on average without the coupling, and 0.03 below with it.", "The hull is built from a list of measured and predicted phases of these elements, in the same method. Most of those were relaxed by a learned potential and then loosely by DFT, which in a few left the potential's cell as it was.", "Without spin–orbit coupling, which lowers free atoms of Tl, Pb, Bi and Po, the cohesive energy is too high.", "A label such as F1 counts that element's sites, in the structure's order.", "The formation energy is relative to rhombohedral Bi and F₂ molecules.", "Without spin–orbit coupling, the gap in r²SCAN+rVV10 of a compound of Pb, Bi or Po can be far wider than the real one, as it is in PbTe and Bi₂Te₃.", "With spin–orbit coupling a gap in r²SCAN+rVV10 is usually too narrow, so it needn't be nearer the real one than the gap without."], "structure": {"cell": {"a": 3.85, "b": 6.178, "c": 4.711}, "sites": [["Bi", "2a", 0, 0, 0], ["F", "2b", 0, 0.5, 0.2485], ["F", "4d", 0, 0.2734, 0.7073]], "relaxed_in": "r²SCAN+rVV10", "before_relaxation": {"source": "a calculated one from the Alexandria database", "space_group": "Imm2", "cell": {"a": 3.872, "b": 6.244, "c": 4.989}, "sites": [["Bi", "2a", 0, 0, 0], ["F", "2b", 0, 0.5, 0.2642], ["F", "4d", 0, 0.2805, 0.725]]}}, "values": {"formation_energy_eV_per_atom": -2.616, "energy_above_hull_meV_per_atom": 55, "cohesive_energy_eV_per_atom": 3.92, "band_gap_eV": 5.52, "gap_is_direct": false, "least_direct_gap_eV": 6.14, "density_g_per_cm3": 7.89, "volume_Å3_per_atom": 14.0, "magnetic_order": "none", "formation_energy_with_spin_orbit_eV_per_atom": -2.472, "band_gap_with_spin_orbit_eV": 4.61, "least_direct_gap_with_spin_orbit_eV": 4.9, "dimensions_of_bonding": 3, "is_polar": true, "nearest_neighbours_Å": {"Bi–F": 2.18}, "neighbours": {"Bi": "8 F (2 at 2.18, 2 at 2.26 and 4 at 2.57 Å)", "F1": "2 Bi at 2.26 Å (117° apart)", "F2": "3 Bi (1 at 2.18 and 2 at 2.57 Å)"}, "shortest_distances_of_other_pairs_Å": {"Bi–Bi": 3.85}, "lowest_mixture_of_other_formulas": [{"formula": "Bi2F7", "space_group": "P2_1/m", "share_of_atoms": 0.964, "formation_energy_eV_per_atom": -2.425, "structure_is_by_analogy": true}, {"formula": "Bi", "share_of_atoms": 0.036}], "energy_above_that_mixture_meV_per_atom": -278}, "measured": ["Measured on BiF3 (phase not stated): cohesive energy 3.47 eV per atom (heats of formation).", "Measured on BiF3 (cubic, Fm-3m): density 8.3 g/cm³ (298 K).", "Measured on BiF3 (phase not stated): density 8.3 g/cm³.", "Measured on BiF3 (phase not stated): formation enthalpy -910.8 kJ/mol (298 K).", "Measured on BiF3 (phase not stated): formation enthalpy -900 kJ/mol (298 K).", "Measured on BiF3 (Fm-3m): volume 12.09 Å³/atom (295 K, diffraction).", "Measured on BiF3 (Fm-3m): volume 12.10 Å³/atom (295 K, diffraction)."], "notes_on_the_results": {"notes": ["Through its 8 F, Bi shares faces with 2 Bi, and corners with 8 Bi.", "The crystal lies 55 meV per atom above another structure of this formula, one from the Materials Project in space group Pnma. That structure has a formation energy of −2.671 eV per atom and 13.2 Å³ per atom, and is listed with 16 atoms in its primitive cell. On its own mesh of k-points, that structure's gap is 5.7 eV in r²SCAN+rVV10.", "No moments survive from a start with parallel spins.", "The band gap is indirect, from the zone-boundary point k = (0.5, 0.5, 0.5) to the zone-boundary point k = (0, 0.5, 0.5). The least direct gap lies at a point near k = (0, 0.83, 0). Here k is in the reciprocal axes of the conventional cell."]}, "run_times": {"relaxation_and_ground_state": ["The learned potential PET-MAD, first guess at the structure, which DFT may not use (4 atoms): 9 s on 4 vCPUs (AMD EPYC).", "r²SCAN+rVV10 single point, 2 runs (4 atoms): 5 s (5×5×5 k-mesh) and 6 s (144 k-points, spin-polarised) on 4 vCPUs (AMD EPYC).", "r²SCAN+rVV10 relaxation, 2 runs (4 atoms): 6 s (640 k-points, 2 steps) and 7 s (144 k-points, 9 steps) on 4 vCPUs (AMD EPYC).", "r²SCAN+rVV10 single point with band energies, 2 runs (4 atoms, 144 k-points): 5 s (bands at 42 k-points) and 6 s (bands at 183 k-points) on 4 vCPUs (AMD EPYC).", "r²SCAN+rVV10+SOC single point with band energies (4 atoms, 5×5×5 k-mesh, bands at 13 k-points): 5 s on 4 vCPUs (AMD EPYC).", "r²SCAN+rVV10+SOC single point with band energies (4 atoms, 5×5×5 k-mesh, with a search for the band edges over many further k-points): 4 s on 16 vCPUs (AMD EPYC).", "Together these used 4.3 vCPU-minutes."]}}